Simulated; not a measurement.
{"formula": "CrN2", "space_group": "P6_3/mmc", "property": "relaxed structure and formation energy", "method": {"name": "r²SCAN", "program": "dft", "known_error": "On compounds other than oxides and halides in our tests, it missed measured formation enthalpies by 0.06 eV per atom and volumes by 1.6% on average. Its competing phases and elements may have used any of our builds. Put on one zero, their energies agreed within 0.13 meV per atom in nine of ten, but about one magnetic run in fifty ended in another state."}, "notes": ["A learned potential took the relaxation's first steps, and DFT finished it. No distortion of lower symmetry was looked for, except any that an order of spins or orbitals brings, so the crystal may be unstable against one.", "The hull is built from a list of measured and predicted phases of these elements, in the same method. Most of those were relaxed by a learned potential and then loosely by DFT, which in a few left the potential's cell as it was.", "In our tests the cohesive energies of 22 transition metals missed by 0.4 eV per atom on average, and a compound carries its elements' errors in proportion.", "The formation energy is relative to antiferromagnetic bcc Cr and N₂ molecules."], "structure": {"cell": {"a": 2.714, "c": 7.32}, "sites": [["Cr", "2c", "1/3", "2/3", 0.25], ["N", "4e", 0, 0, 0.0912]], "relaxed_in": "r²SCAN", "before_relaxation": {"source": "a calculated one from the Open Quantum Materials Database", "space_group": "P6_3/mmc", "cell": {"a": 2.703, "c": 7.379}, "sites": [["Cr", "2c", "1/3", "2/3", 0.25], ["N", "4e", 0, 0, 0.0903]]}}, "values": {"formation_energy_eV_per_atom": -0.345, "energy_above_hull_meV_per_atom": 235, "cohesive_energy_eV_per_atom": 4.7, "band_gap_eV": 0.75, "gap_is_direct": true, "least_direct_gap_eV": 0.75, "density_g_per_cm3": 5.69, "volume_Å3_per_atom": 7.78, "magnetic_order": "none", "dimensions_of_bonding": 3, "is_polar": false, "nearest_neighbours_Å": {"N–N": 1.34, "Cr–N": 1.95}, "neighbours": {"Cr": "6 N at 1.95 Å and 6 Cr at 2.71 Å [CrN₆ trigonal prism]", "N": "1 N at 1.34 Å and 3 Cr at 1.95 Å"}, "lowest_mixture_of_other_formulas": [{"formula": "CrN", "space_group": "Fm-3m", "share_of_atoms": 0.667, "formation_energy_eV_per_atom": -0.862, "structure_is_from": "the Materials Project"}, {"formula": "N2", "space_group": "Pa-3", "share_of_atoms": 0.333, "formation_energy_eV_per_atom": -0.016, "structure_is_from": "the Materials Project"}], "energy_above_that_mixture_meV_per_atom": 235}, "notes_on_the_results": {"notes": ["Through its 6 N, Cr shares edges with 6 Cr.", "Another structure of this formula, one built by analogy in space group P-6m2, lies 18 meV per atom above the crystal.", "The relaxed crystal is itself among the listed phases, one built by analogy.", "No lower state came from starting with parallel or opposed spins.", "The band gap is direct, at H.", "At its size, the gap in r²SCAN is typically 20 to 40% too narrow, by our tests, and can be under half the real one."]}, "run_times": {"relaxation_and_ground_state": ["The learned potential PET-OMat, first guess at the structure, which DFT may not use (6 atoms): 8 s on 4 vCPUs (Intel Xeon).", "r²SCAN single point, 6 runs (6 atoms): from 2 s (324 k-points, light settings) to 6 s (324 k-points, spin-polarised, light settings) on 4 vCPUs, summing to 26 s.", "r²SCAN relaxation (6 atoms, 484 k-points, 8 steps): 11 s on 4 vCPUs (Intel Xeon Platinum 8259CL).", "r²SCAN single point with band energies, 3 runs (6 atoms, 720 k-points): from 4 s (bands at 229 k-points) to 8 s (bands at 41 k-points) on 4 vCPUs, summing to 16 s.", "Together these used 4.1 vCPU-minutes."]}}